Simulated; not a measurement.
{"molecule": "Ge(hmds)", "what": "The cross section and rate for the ionisation of (bis(trimethylsilyl)amido)germanium by electrons, with its polarisability, in the gas", "formula": "C6H18GeNSi2", "ligands": {"hmds": "bis(trimethylsilyl)amido"}, "about": "Each species is calculated as one molecule in vacuum, in its lowest form found. Molecules are chosen to fill series, and some have never been made.", "series": ["The ions of M(hmds), in the gas", "The ions of GeX, in the gas"], "method": {"structure": "The lowest form found of the neutral, a doublet, from starts that the learned potential OrbMol-v2 proposed. It was relaxed in ωB97X-D3(BJ), in PySCF.", "cross_section": "The binary-encounter-Bethe (BEB) model of Kim and Rudd (Phys. Rev. A 50, 3954), a formula with no fitted constant, on the binding and kinetic energies of Hartree–Fock orbitals from PySCF 2.15.1. Those are in def2-TZVP. The level with the largest share (96%) of the orbital that ωB97X-D3(BJ)'s ion lacks is moved to ωB97M-V's vertical ionisation energy, as is any that lies above that, and the others keep Hartree–Fock's energies, which are often too deep. The rates depend strongly on those levels, so they're rougher than the peak. It's the total over all the ions that a collision gives, but leaves out excitation followed by autoionisation. Orbitals of like energies are listed together. Atoms beyond Ne have that basis uncontracted, and SBKJC core potentials, after Huo and Kim (Chem. Phys. Lett. 319, 576). Ionisation from those cores is left out.", "on_G₀W₀'s_levels": "The same sum, on ωB97X-D3(BJ)'s orbitals in that basis, with their binding energies from PySCF's G₀W₀ (density-fitted, by analytic continuation), and with no level moved. Each estimates a band of the photoelectron spectrum, without spin–orbit coupling, though beyond about 20 eV a real band often breaks up into satellites. Levels that DFT puts deeper than 40 eV only keep DFT's energies, and are marked so. A level's make-up is Löwdin's, in the free atoms' orbitals. Each spin has levels of its own, which only roughly stand for the ion's multiplets.", "dipole_and_polarisability": "ωB97M-V without its VV10 term, in PySCF, with all electrons in x2c-TZVPPall and diffuse functions. The polarisability is the electronic part alone, from the dipole in small static fields."}, "checks_against_measurements": ["On 13 measured peak cross sections of main-group molecules (etchants, CO2 and halides of Si, Ga, Ge and Sn), BEB on Hartree–Fock's levels is off by a mean of 1.54 Å² (20.6%), and it misses the limits that were set beforehand (20% in values, 50% in their differences, and 85% of those with the right sign). Its mean signed error is -9.8%, and its largest is 3.71 Å². Its differences between related molecules are 38% off, and 10 of the 11 that are clearly not zero have the right sign. On those 13, BEB on G₀W₀'s levels is off by 22.7%, and misses the limits too. On 7 more (alcohols, oxides of nitrogen and C2H2), which are too few to judge, the two are off by 12.5% and 20.6%, or 16.1% and 19.5% with a rough value for SiMe4.", "The rates, and the cross sections away from the peak, aren't checked.", "On 240 measured photoelectron bands up to 20 eV, of 50 small closed-shell molecules with no metal (matched in order), G₀W₀ is off by a mean of 0.24 eV (1.6%) and at most 1.0 eV, which passes the limit of 3% that was set beforehand. On 58 measured first bands of closed shells, many with heavy atoms, G₀W₀ is off by a mean of 0.15 eV (1.3%) and at most 0.5 eV, which passes the limit of 3% that was set beforehand. Radicals' aren't checked.", "On 16 measured polarisabilities (of hydrides, halides, three metallocenes and OsO4), ωB97M-V is off by a mean of 0.31 Å³ (3.6%), which passes the limit of 6% that was set beforehand, as do its trends. It had no case like this one, so this counts as unchecked."], "vertical_ionisation_energy_eV": {"ωB97M-V": 6.07, "PBE0-D3(BJ)": 6.11, "r²SCAN-D4": 6.15, "B2GP-PLYP-D3(BJ)": 6.04}, "Hartree–Fock_orbitals_[binding_eV,kinetic_eV,electrons]": [[6.8, 14.1, 1, "moved to the ionisation energy"], [10.1, 24.3, 1], [10.4, 35.2, 2], [10.7, 29.8, 1], [11.6, 29.4, 4], [11.9, 25.4, 1], [12.2, 24.6, 1], [12.7, 29.0, 2], [13.1, 32.8, 2], [14.3, 26.7, 9], [14.7, 25.4, 4], [15.2, 24.0, 7], [15.6, 23.1, 4], [16.1, 22.0, 2], [17.6, 22.8, 1], [18.1, 24.7, 2], [18.4, 20.2, 1], [25.0, 33.0, 8], [26.1, 29.9, 4], [30.0, 43.3, 2], [304.6, 435.9, 12], [422.4, 601.9, 2]], "BEB_cross_section_Å²": {"8 eV": 0.686, "10 eV": 1.28, "12 eV": 2.21, "15 eV": 4.78, "20 eV": 11.6, "30 eV": 20.9, "50 eV": 28.0, "70 eV": 29.1, "100 eV": 27.8, "200 eV": 21.5, "500 eV": 12.3, "1000 eV": 7.38}, "its_peak": {"eV": 68, "Å²": 29.1}, "BEB_rate_coefficient_for_Maxwellian_electrons_m³_per_s": {"kT = 2 eV": {"value": 1.8e-15, "with_the_methods'_highest_and_lowest_ionisation_energies": [1.8e-15, 1.9e-15]}, "kT = 3 eV": {"value": 9.1e-15, "with_the_methods'_highest_and_lowest_ionisation_energies": [8.9e-15, 9.3e-15]}, "kT = 5 eV": {"value": 4.6e-14, "with_the_methods'_highest_and_lowest_ionisation_energies": [4.6e-14, 4.6e-14]}, "kT = 10 eV": {"value": 2.2e-13, "with_the_methods'_highest_and_lowest_ionisation_energies": [2.1e-13, 2.2e-13]}}, "on_G₀W₀'s_levels": {"G₀W₀_levels_[binding_eV,kinetic_eV,electrons,make-up]": [[6.3, 14.5, 1, "92% Ge 4p"], [9.5, 35.9, 2, "46% N 2p, 35% C 2p"], [9.7, 29.2, 1, "27% N 2p, 21% Ge 4s"], [10.0, 31.7, 1, "31% C 2p, 27% N 2p"], [10.8, 30.1, 4, "68% C 2p"], [11.2, 24.9, 1, "49% C 2p"], [11.4, 25.2, 1, "41% C 2p"], [11.6, 29.5, 2, "40% C 2p, 29% N 2p"], [11.9, 33.7, 2, "38% C 2p, 34% N 2p"], [13.5, 27.2, 9, "58% C 2p, 38% H 1s"], [13.8, 25.9, 4, "57% C 2p, 33% H 1s"], [14.2, 24.4, 7, "57% C 2p, 31% H 1s"], [14.5, 23.2, 4, "56% C 2p, 30% H 1s"], [15.0, 22.2, 2, "57% C 2p, 24% H 1s"], [16.0, 21.6, 1, "39% N 2p, 27% Ge 4s"], [16.3, 20.0, 1, "38% Ge 4s, 37% N 2p"], [16.3, 24.7, 2, "34% N 2p, 30% C 2p"], [22.0, 33.8, 8, "51% C 2s, 38% H 1s"], [22.6, 32.5, 2, "46% C 2s, 32% H 1s"], [22.9, 28.5, 2, "48% C 2s, 31% H 1s"], [24.9, 42.3, 2, "56% N 2s"], [278.8, 435.5, 12, "99% C 1s", "DFT's"], [391.3, 601.4, 2, "100% N 1s", "DFT's"]], "BEB_cross_section_Å²": {"8 eV": 0.538, "10 eV": 1.19, "12 eV": 2.59, "15 eV": 6.25, "20 eV": 14.2, "30 eV": 24.5, "50 eV": 31.9, "70 eV": 32.8, "100 eV": 31.1, "200 eV": 23.7, "500 eV": 13.5, "1000 eV": 8.07}, "its_peak": {"eV": 66, "Å²": 32.8}, "BEB_rate_coefficient_for_Maxwellian_electrons_m³_per_s": {"kT = 2 eV": 1.9e-15, "kT = 3 eV": 1e-14, "kT = 5 eV": 5.5e-14, "kT = 10 eV": 2.5e-13}, "agreement": "Its first level, at 6.32 eV, is 4% above ωB97M-V's vertical ionisation energy without its spin–orbit shift. Its peak is 13% above that on Hartree–Fock's levels, and its rate at kT = 3 eV is 13% above theirs."}, "in_ωB97M-V": {"dipole_moment_D": 0.83, "mean_polarisability_Å³": 24.6}, "atoms_in_ωB97X-D3(BJ)_Å": "Ge 0.000 0.000 0.000; C 2.937 2.925 -1.902; Si 2.561 1.609 -0.622; C 2.040 2.500 0.939; C 4.107 0.623 -0.251; N 1.287 0.544 -1.189; Si 1.195 -0.020 -2.847; C 0.154 -1.570 -2.967; C 0.423 1.294 -3.933; C 2.900 -0.455 -3.491; H 3.275 2.515 -2.865; H 2.051 3.552 -2.090; H 3.737 3.582 -1.521; H 1.094 3.047 0.798; H 2.819 3.234 1.206; H 1.910 1.816 1.790; H 4.898 1.277 0.151; H 4.504 0.123 -1.147; H 3.894 -0.152 0.503; H 0.526 -2.362 -2.298; H 0.202 -1.952 -4.001; H -0.902 -1.388 -2.720; H 0.317 0.929 -4.967; H -0.582 1.553 -3.562; H 1.023 2.216 -3.958; H 3.346 -1.269 -2.896; H 3.600 0.393 -3.485; H 2.815 -0.810 -4.531", "run_times": ["ωB97X-D3(BJ) relaxations of a neutral species, with its vibrations, and its single points in four functionals and with spin–orbit coupling, and its ions at that structure, its Hartree–Fock orbitals and its dipole in small fields, in PySCF (28 atoms): 2,412 s on 16 vCPUs (Intel Xeon).", "ωB97X-D3(BJ) single points of a neutral and its cation, with the neutral's Hartree–Fock orbitals and G0W0 levels, in PySCF (28 atoms): 524 s on 16 vCPUs (AMD EPYC)."]}